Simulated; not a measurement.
{"material": "amorphous Hf₇₉Ta₁₁Al₁₀ oxide", "family": "amorphous high-κ oxides", "design": {"base": "Hf", "second": "Ta", "second_percent": 11, "third": "Al", "third_percent": 10, "fourth": null, "fourth_percent": 0, "nitrogen": 0}, "nominal_atomic_percent": {"Al": 3.33, "Hf": 26.29, "O": 66.72, "Ta": 3.66}, "method": "One cell of this glass, which learned potentials quenched from the melt and DFT then relaxed. One cell's values scatter about the glass's. Springs kept the hot anions from pairing. So fast a quench leaves more disorder than a real glass has, and the composition may really crystallise or unmix. VASP then calculated the cells in r²SCAN+rVV10 at one k-point, without spin. A cell counts as relaxed if no force is over 0.15 eV/Å. A learned potential proposes how the ions follow a strain or a field, and directions in which it slides are pinned. That can leave one cell's modulus a fifth too high. The moduli are Voigt's averages, an upper bound. Neighbours are counted within 1.32 times the cation's usual distance to its three nearest anions, and their means are over the cations. The mean bond length averages each kind of bond's median. The formation energy is from the elements' crystals and molecules, whose runs had their own cutoff and k-meshes, with no correction. The electrons' responses are plain r²SCAN's. The spectrum is of independent electrons on a finer mesh, with the empty bands raised by HSE06's shift. Tauc's line is fitted where α is 30,000 to 200,000 per cm, and no gap is given where it ends well below the cells' lowest transitions. The index is at 633 nm, from ε∞ in a finite field, with that spectrum's dispersion.", "check_against_measurements": {"summary": "Against measurements on dense films and bulk glasses of oxides and oxynitrides, this method's mean error, and its root-mean-square error in a change, were: density 1% low and 5% (45 cases); Young's modulus 18% low and 21% (29 cases); index 1% high and 3% (34 cases); dielectric constant κ 3% low and 37% (76 cases); Tauc gap 13% low and 23% (31 cases, and 1 with no value). Over amorphous materials of all sorts, they were 1% high and 2% for 50 bond lengths, and 1% high and 13% for 53 coordination numbers. No formation energy or thermal conductivity was compared.", "properties": {"density": {"bar": "met", "least_change_taken_as_resolved": "12%"}, "Young's modulus": {"bar": "missed, with an error in a change of 21% (23% among films), against a bar of 11% and 64% for predicting no change", "least_change_taken_as_resolved": "26%"}, "refractive index": {"bar": "missed, with an error in a change of 4.1% among films, against a bar of 3.5% and 19% for predicting no change", "least_change_taken_as_resolved": "7%"}, "dielectric constant κ": {"bar": "missed, with an error in a change of 37% (45% among films), against a bar of 15% and 90% for predicting no change", "least_change_taken_as_resolved": "57%"}, "Tauc gap": {"bar": "missed, with an error in a change of 23%, against a bar of 9% and 39% for predicting no change", "least_change_taken_as_resolved": "26%"}, "mean bond length": {"bar": "missed, with an error in a change of 2.7% among films, against a bar of 2% and 22% for predicting no change", "least_change_taken_as_resolved": "4%"}, "mean coordination number": {"bar": "missed, with an error in a change of 13% (15% among films), against a bar of 10% and 69% for predicting no change", "least_change_taken_as_resolved": "17%"}}}, "atoms_in_the_cell": {"Al": 4, "Hf": 26, "O": 68, "Ta": 4}, "density_g_per_cm3": 8.921, "youngs_modulus_gpa": 155.899, "mean_coordination": 6.353, "mean_bond_length_angstrom": 2.078, "formation_energy_ev_per_atom": -3.577, "static_dielectric_constant": 18.216, "refractive_index": 2.079, "tauc_gap_ev": 5.218, "bulk_modulus_gpa": 143.244, "shear_modulus_gpa": 59.115, "electronic_dielectric_constant": 4.194, "hse06_gap_between_levels_at_gamma_ev": 5.021, "failures": [], "structure_from_the_learned_potential": {"cubic_cell_side_angstrom": 10.771, "positions_angstrom": {"Al": [[8.83, 4.16, 5.872], [7.747, 10.474, 8.509], [5.897, 0.69, 0.094], [0.015, 2.141, 0.559]], "Hf": [[8.752, 2.543, 3.334], [4.065, 3.183, 6.091], [5.156, 5.934, 10.578], [9.072, 7.664, 7.083], [5.271, 3.032, 8.995], [6.065, 7.364, 2.469], [8.009, 3.485, 0.349], [0.956, 10.202, 7.763], [1.059, 5.53, 6.92], [3.429, 7.535, 8.235], [5.561, 0.351, 3.094], [6.876, 1.181, 6.014], [6.21, 8.896, 5.643], [9.72, 2.599, 8.104], [3.321, 9.496, 4.715], [5.092, 3.596, 2.806], [6.93, 5.632, 7.833], [3.399, 6.214, 4.542], [8.522, 9.641, 3.125], [8.169, 8.467, 10.626], [8.799, 6.392, 3.863], [4.413, 10.667, 8.024], [0.416, 9.861, 0.453], [2.237, 4.108, 9.635], [1.372, 6.724, 1.878], [2.732, 1.385, 1.642]], "O": [[2.329, 5.783, 8.52], [0.277, 1.45, 6.956], [6.437, 7.446, 0.345], [5.277, 10.097, 1.127], [9.664, 2.942, 1.629], [7.193, 3.419, 2.189], [10.47, 9.804, 3.574], [0.169, 0.022, 9.53], [2.068, 8.007, 3.951], [1.042, 5.565, 0.219], [10.542, 3.856, 6.347], [7.704, 10.374, 5.168], [6.622, 4.61, 9.76], [5.665, 2.152, 4.32], [0.035, 6.7, 5.557], [3.26, 3.228, 8.09], [9.145, 4.428, 4.077], [1.8, 8.507, 1.092], [2.759, 1.761, 5.336], [3.415, 10.768, 3.083], [4.193, 8.935, 6.738], [10.583, 6.685, 8.067], [10.211, 7.769, 10.665], [1.611, 9.831, 5.601], [8.255, 1.183, 7.725], [2.492, 5.587, 2.941], [5.285, 5.411, 1.803], [7.698, 0.766, 2.803], [4.685, 1.121, 9.628], [2.621, 0.424, 7.697], [4.406, 9.158, 9.394], [9.028, 5.199, 0.238], [9.224, 9.81, 1.082], [4.168, 7.968, 2.025], [3.523, 7.12, 10.425], [5.066, 1.708, 1.584], [9.536, 2.372, 10.067], [8.207, 2.542, 5.381], [8.863, 8.18, 4.813], [7.145, 10.288, 10.151], [6.973, 7.612, 6.93], [8.744, 9.06, 8.646], [1.8, 8.629, 8.564], [2.695, 10.594, 0.283], [6.424, 9.207, 3.405], [10.743, 2.097, 4.061], [6.766, 2.165, 10.268], [8.137, 7.783, 2.179], [10.355, 9.149, 6.565], [3.215, 2.997, 2.639], [5.625, 4.149, 7.22], [1.656, 2.659, 0.184], [5.207, 1.723, 7.145], [8.352, 6.633, 9.011], [6.85, 6.224, 3.845], [8.331, 3.924, 7.695], [4.705, 7.767, 4.554], [8.357, 5.831, 6.128], [0.66, 0.792, 1.538], [2.159, 4.166, 5.717], [4.139, 4.108, 10.367], [5.211, 6.463, 8.56], [2.684, 6.71, 6.325], [10.568, 7.044, 2.965], [0.274, 4.242, 8.823], [6.417, 10.243, 7.35], [4.582, 4.564, 4.62], [5.068, 10.599, 5.082]], "Ta": [[1.031, 2.45, 5.502], [3.738, 8.981, 0.479], [0.316, 8.527, 4.789], [10.233, 6.03, 9.876]]}}, "structure_relaxed_by_dft": {"cubic_cell_side_angstrom": 10.689, "positions_angstrom": {"Al": [[8.771, 4.108, 5.752], [7.636, 10.338, 8.42], [5.895, 0.665, 0.13], [10.678, 1.721, 0.266]], "Hf": [[8.751, 2.485, 3.247], [4.058, 3.193, 5.945], [5.104, 5.821, 10.45], [9.078, 7.578, 7.049], [5.238, 2.988, 8.875], [6.157, 7.269, 2.33], [7.989, 3.381, 0.355], [1.099, 10.236, 7.799], [1.055, 5.349, 6.708], [3.21, 7.476, 8.319], [5.562, 0.344, 3.075], [6.776, 1.187, 5.96], [6.485, 8.765, 5.375], [9.559, 2.554, 7.96], [3.219, 9.922, 4.926], [5.021, 3.557, 2.745], [6.831, 5.612, 7.703], [3.514, 6.523, 4.413], [8.511, 9.635, 2.826], [8.188, 8.27, 10.442], [8.814, 6.426, 3.971], [4.345, 10.581, 8.044], [0.622, 9.559, 0.198], [2.22, 3.984, 9.567], [1.154, 6.616, 1.774], [2.649, 1.341, 1.577]], "O": [[2.111, 5.775, 8.521], [0.132, 1.296, 6.986], [6.371, 7.385, 0.227], [5.284, 9.967, 1.149], [9.635, 2.629, 1.497], [7.182, 3.405, 2.203], [10.28, 9.922, 3.59], [0.222, 0.328, 9.538], [2.105, 8.264, 4.305], [1.029, 5.288, 0.237], [10.435, 3.662, 6.221], [7.685, 10.495, 4.902], [6.537, 4.583, 9.589], [5.553, 2.205, 4.287], [10.677, 6.648, 5.443], [3.323, 3.337, 8.0], [9.082, 4.446, 3.932], [1.88, 8.388, 1.343], [2.988, 1.513, 5.278], [3.463, 0.009, 3.041], [3.178, 9.134, 6.984], [10.496, 6.466, 7.919], [10.291, 7.509, 10.632], [1.3, 10.443, 5.411], [8.066, 1.154, 7.646], [2.324, 5.803, 3.017], [5.382, 5.379, 1.779], [7.642, 0.769, 2.509], [4.645, 1.093, 9.611], [2.596, 0.751, 7.907], [4.336, 9.001, 9.376], [8.944, 5.111, 0.205], [9.296, 9.637, 0.892], [4.231, 7.828, 2.265], [3.441, 6.988, 10.486], [5.072, 1.685, 1.574], [9.361, 2.345, 9.889], [8.09, 2.548, 5.26], [8.729, 8.254, 4.938], [7.081, 10.129, 10.064], [6.956, 7.559, 6.922], [8.803, 9.043, 8.55], [1.557, 8.72, 9.117], [2.756, 10.396, 0.281], [6.473, 9.141, 3.241], [0.028, 2.034, 3.996], [6.705, 2.14, 10.172], [8.179, 7.638, 2.054], [10.59, 8.926, 6.649], [3.137, 3.001, 2.532], [5.63, 4.115, 7.037], [1.624, 2.474, 0.066], [5.136, 1.696, 7.136], [8.33, 6.61, 8.951], [6.777, 6.609, 4.082], [8.227, 3.946, 7.579], [4.613, 8.121, 4.963], [8.333, 5.789, 6.033], [0.732, 0.569, 1.459], [2.08, 3.756, 5.728], [4.104, 4.016, 10.357], [4.994, 6.403, 8.437], [2.738, 6.418, 6.239], [10.493, 7.283, 3.065], [0.268, 4.083, 8.712], [6.316, 10.045, 7.244], [4.448, 4.654, 4.479], [5.179, 10.536, 5.116]], "Ta": [[1.086, 2.018, 5.473], [3.774, 8.827, 0.621], [0.294, 8.654, 4.759], [10.22, 5.781, 9.72]]}}, "run_times": ["melt and quench on the learned potential PET-MAD-S 1.6 (with VASP's single points, to correct its pressure), 6 runs (99 to 102 atoms): 3,009 to 6,540 s each on 4 vCPUs (Intel Xeon).", "r²SCAN+rVV10 relaxation in VASP, 6 runs (99 to 102 atoms): 423 to 1,664 s each on 16 vCPUs (AMD EPYC).", "r²SCAN response to a field in VASP, 4 runs (99 to 102 atoms): 1,259 to 1,919 s each on 16 vCPUs (AMD EPYC, Intel Xeon).", "r²SCAN+rVV10 force constants in VASP, 4 runs (99 to 102 atoms): 581 to 1,580 s each on 16 vCPUs (AMD EPYC, Intel Xeon).", "r²SCAN+rVV10 elastic constants in VASP, 6 runs (99 to 102 atoms): 633 to 1,279 s each on 16 vCPUs (AMD EPYC, Intel Xeon).", "HSE06 levels in VASP, 4 runs (99 to 102 atoms): 184 to 438 s each on 16 vCPUs (AMD EPYC).", "r²SCAN optical spectrum in VASP, 4 runs (99 to 102 atoms): 506 to 1,109 s each on 16 vCPUs (AMD EPYC, Intel Xeon)."]}